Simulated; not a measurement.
{"formula": "YMgAlSe4", "space_group": "Imma", "property": "orbital make-up of the electronic states", "method": {"name": "r²SCAN+rVV10, with Löwdin's projections of the states", "program": "our DFT code", "known_error": "In our tests on 61 crystals, our DFT code and VASP agreed within 0.05 eV on a centre and 1 point on a share nine times in ten, but another choice of orbitals often changes a share by 10 to 60% of itself, and typically moves a centre by 0.1 eV, or by 0.3 for an early metal's d and 0.7 for a metal's p."}, "notes": ["Our DFT code projects the states on free atoms' orbitals, made orthogonal by Löwdin's method, and our own script averages over energy, so counts and shares are approximate.", "A shell's centre is the mean energy of the middle 80% of its filled states, over all its element's atoms, and its marks are the means around their 10% and 90% points. Its count includes its share of the bonds, so a formally empty shell has one too.", "Energies are from the valence-band top, and states are counted down to −17 eV. A shell may have gaps between its marks, so its centre is a mean and needn't be a level. Weight in a distant band can pull a mark far out, and the centre too.", "The shares of the highest filled and the lowest empty state are means over any states that are degenerate with them. Those within 0.3 eV can differ, since a flatter band nearby can outweigh that state.", "The rest of the states lies in shells that aren't named, such as most elements' outer s, or in no orbital, as between the atoms. At the lowest empty state it is so large that the named shells are a poor description. Most metals' empty p shells aren't projected on, so their neighbours' counts and shares take in part of that weight.", "The d shell of Y is wide enough to take in part of the neighbours' states, so its weight in the filled states can be too high.", "These states are calculated without spin–orbit coupling, which would split Se 4p."], "caution": "The crystal's structure or ground state is in some doubt; see the notes after the results.", "values": {"filled_shells": {"Y 4d": {"electrons_per_atom": 1.8, "centre_eV": null, "lower_mark_eV": null, "upper_mark_eV": -0.9}, "Al 3p": {"electrons_per_atom": 1.6, "centre_eV": null, "lower_mark_eV": null, "upper_mark_eV": -2.1}, "Se 4p": {"electrons_per_atom": 4.9, "centre_eV": -2.01, "lower_mark_eV": -4.2, "upper_mark_eV": -0.5}}, "shares_within_0.3_eV_of_the_valence_band_top_percent": {"Se 4p": 96, "Y 4d": 2, "the rest": 2}, "shares_within_0.3_eV_of_the_conduction_band_bottom_percent": {"Y 4d": 54, "Se 4p": 6, "Al 3p": 1, "the rest": 39}, "shares_of_the_highest_filled_state_percent": {"Se 4p": 98, "the rest": 2}, "shares_of_the_lowest_empty_state_percent": {"Y 4d": 53, "Se 4p": 2, "the rest": 45}}, "structure": {"cell": {"a": 7.867, "b": 7.874, "c": 11.121}, "sites": [["Y", "4c", 0.25, 0.25, 0.25], ["Mg", "4a", 0, 0, 0], ["Al", "4e", 0, 0.25, 0.619], ["Se", "8h", 0, 0.0065, 0.7524], ["Se", "8i", 0.2408, 0.25, 0.9963]], "relaxed_in": "r²SCAN+rVV10", "starting_structure": "a calculated one from the Alexandria database"}, "ground_state": {"method": "r²SCAN+rVV10", "program": "our DFT code", "energy_above_hull_meV_per_atom": 58, "magnetic_order": "none"}, "notes_on_the_results": {"notes": ["Part of Y 4d lies far down, among the s bands, which pull its lower mark down to −11.3 eV, and can pull its centre too, which comes out at −3.15 eV, so neither is given as a value.", "Part of Al 3p lies far down, among the s bands, which pull its lower mark down to −12.3 eV, and can pull its centre too, which comes out at −5.97 eV, so neither is given as a value.", "The remaining notes are on the crystal's structure and ground state.", "At its size, the gap in r²SCAN+rVV10 is typically 20 to 40% too narrow, by our tests, and can be under half the real one."]}, "run_times": {"this_property": ["Our DFT code, r²SCAN+rVV10 single point with density of states (14 atoms, 5×5×5 k-mesh, 10×10×10 k-mesh for the density of states): 39 s on 16 vCPUs (AMD EPYC)."]}}